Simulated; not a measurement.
{"formula": "C7H5N4Tl", "space_group": "C2/c", "property": "band gap", "method": {"name": "HSE06, without phonons or spin–orbit coupling, but for the values that name the coupling", "program": "dft", "known_error": "In our tests on 56 compounds of Tl, Pb or Bi, HSE06 without spin–orbit coupling missed the measured gap by 0.5 eV on average, and was usually too wide."}, "notes": ["The change that spin–orbit coupling makes to the gap is from HSE06 made self-consistent with it.", "HSE06's band edges weren't searched for again with the coupling, so its gap with that may really be narrower.", "In our tests on 16 gaps under 4 eV, HSE06 with the coupling was 0.2 eV narrower than measured on average, and it can be 1 eV narrower in an ionic crystal.", "Coordinates of k are in the reciprocal axes of the conventional cell."], "caution": "The crystal's structure or ground state is in some doubt; see the notes after the results.", "values": {"band_gap_eV": 4.3, "gap_type": "direct", "valence_top_at": "zone-boundary point k = (0.5, 0.5, 0)", "conduction_bottom_at": "zone-boundary point k = (0.5, 0.5, 0)", "least_direct_gap_eV": 4.3, "band_gap_with_spin_orbit_eV": 4.08, "least_direct_gap_with_spin_orbit_eV": 4.08}, "structure": {"cell": {"a": 32.35, "b": 3.776, "c": 12.617, "beta": 98.43}, "sites": [["Tl", "8f", 0.0384, 0.0115, 0.3958], ["C", "8f", 0.0979, 0.3763, 0.1455], ["C", "8f", 0.1382, 0.237, 0.1272], ["C", "8f", 0.1506, 0.2478, 0.0257], ["C", "8f", 0.1652, 0.0957, 0.2134], ["C", "8f", 0.1898, 0.1208, 0.0116], ["C", "8f", 0.2041, -0.0327, 0.1986], ["C", "8f", 0.2165, -0.0197, 0.0977], ["N", "8f", 0.0356, 0.4256, 0.6194], ["N", "8f", 0.0487, 0.4285, 0.723], ["N", "8f", 0.0661, 0.4531, 0.0681], ["N", "8f", 0.0877, 0.4487, 0.2424], ["H", "8f", 0.1303, 0.3645, 0.9586], ["H", "8f", 0.155, 0.0865, 0.2914], ["H", "8f", 0.1996, 0.1347, 0.9332], ["H", "8f", 0.2248, 0.1444, 0.7654], ["H", "8f", 0.247, 0.1198, 0.5863]], "relaxed_in": "r²SCAN+rVV10", "starting_structure": "a measured one from the Crystallography Open Database"}, "ground_state": {"method": "r²SCAN+rVV10", "program": "dft", "energy_above_hull_meV_per_atom": 243, "band_gap_eV": 3.51, "band_gap_with_spin_orbit_eV": 3.32, "magnetic_order": "none"}, "notes_on_the_results": {"notes": ["The valence bands are as high at a point near k = (0, 0.4, 0), to within 0.01 eV.", "The remaining notes are on the crystal's structure and ground state.", "The ground state's band edges weren't searched for again with spin–orbit coupling, so its gap with that may be too wide."]}, "run_times": {"this_property": ["HSE06 single point with band energies, 2 runs (68 atoms, 10 k-points): 34 s (bands at 2 k-points) and 37 s (bands at 6 k-points) on 32 vCPUs (AMD EPYC).", "HSE06+SOC single point with band energies (68 atoms, 10 k-points, bands at 2 k-points): 3.6 min on 32 vCPUs (AMD EPYC).", "Together these used 2.6 vCPU-hours."]}}